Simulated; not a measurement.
{"formula": "Cu6SnWSe8", "space_group": "F-43m", "property": "point defect", "of": {"defect": "F on Se's site", "site": ["Se", "16e", 0.3816, 0.3816, 0.3816]}, "method": {"name": "HSE06 supercell at one k-point, with the atoms held where r²SCAN left them after a search in PBEsol, and corrected for its size", "program": "VASP 6.6.1, with our DFT code for the band gap and the permittivities, and pydefect 0.10.1 for the correction"}, "notes": ["Only the nearest neighbours are listed, so longer bonds may be left out.", "A shallow level's depth isn't the hybrid's own, since the model takes its mass and permittivity from the study in r²SCAN.", "The remaining notes are on the crystal's structure and ground state.", "r²SCAN puts Cu's and Ag's filled d levels too high, so such a compound's gap is typically 0.6 to 1.1 eV too narrow, and can close."], "caution": "The crystal's structure or ground state is in some doubt; see the notes after the results.", "structure": {"cell": {"a": 11.293}, "sites": [["Cu", "24f", 0.2468, 0, 0], ["Sn", "4c", 0.25, 0.25, 0.25], ["W", "4a", 0, 0, 0], ["Se", "16e", 0.3816, 0.3816, 0.3816], ["Se", "16e", 0.8775, 0.8775, 0.8775]], "relaxed_in": "r²SCAN", "starting_structure": "a calculated one from the Open Quantum Materials Database"}, "values": {"host_band_gap_eV": 1.05, "stable_charges": [1, 0], "transition_levels": [{"charges": "+1/0", "above_valence_band_eV": 1.03, "below_conduction_band_eV": 0.02, "kind": "shallow donor"}]}, "ground_state": {"method": "r²SCAN", "program": "our DFT code", "energy_above_hull_meV_per_atom": 0, "magnetic_order": "none"}, "notes_on_the_results": {"notes": ["Charges from +1 to −1 were calculated, in a supercell of 64 atoms whose images lie 11.3 Å apart. There, at one mean-value k-point, away from Γ, VASP relaxed twelve defect structures with PBEsol, and then, with r²SCAN, the best at each charge that the defect held. A relaxation stops, often at its first step in the second functional, once it is predicted to gain under 4 meV more in the first or 8 meV in the second, and that gain is counted. One that runs out of steps may have up to 50 meV left. The size correction (after Kumagai and Oba) uses a static permittivity of 9.5, from our DFT code's perturbation theory with r²SCAN. That functional gives this crystal a direct gap of only 0.38 eV, so the permittivity is a rough one, from a coarse k-mesh that avoids the points of high symmetry. Of two sites it is on the one that is lowest at a charge of +1, by 1.01 eV in PBEsol. Its other charges were started only there, and on another site its levels may differ.", "VASP then ran HSE06 on four of the defect's structures and on the perfect cell, with the atoms held. Those are the states that were stable in r²SCAN or might become so, and the hybrid hasn't tested any other charge. The valence-band top is the perfect cell's highest level, moved by r²SCAN's step from its k-point to the true top, and the gap of 1.1 eV is HSE06's by our DFT code. These values leave out spin–orbit coupling, which narrows the ground state's gap by 0.03 eV.", "As the Fermi level rises through the gap, the defect's charge goes from +1 to 0. (+1/0) is shallow: no deeper state of its electron was found, and a hydrogen-like model with a calculated band mass of 0.15 free-electron masses binds it by roughly 0.023 eV. No negative state was found to be stable in the gap (though the crossing (+1/−1) lies only 0.13 eV inside the conduction band).", "Counting from the valence-band top, the study from r²SCAN's energies, in the same gap, has (+1/0) shallow, about 0.023 eV from the conduction-band bottom by a hydrogen-like model.", "At a charge of +1, it has 1 Sn at 1.98 Å, where Se had 3 Cu at 2.43 Å and 1 Sn at 2.57 Å (of which 3 Cu are now 3.17 to 3.27 Å away), and lies 0.7 Å off the site.", "The remaining notes are on the crystal's structure and ground state.", "The ground state's band edges weren't searched for again with spin–orbit coupling, so its gap with that may be too wide."], "on_the_method": {"known_error": "Twenty donors' levels were 0.13 eV from measured ones on average, but the eight deeper than 0.1 eV were 0.3 off and the worst 1.2."}}, "run_times": {"this_property": ["Our DFT code, r²SCAN single point (16 atoms, 3×3×3 k-mesh): 7 s on 4 vCPUs (AMD EPYC).", "Our DFT code, HSE06 single point (16 atoms, 4×4×4 k-mesh): 77 s on 16 vCPUs (AMD EPYC).", "Our DFT code, r²SCAN single point with band energies (16 atoms, 4×4×4 k-mesh, bands at 4 k-points): 15 s on 4 vCPUs (AMD EPYC).", "Our DFT code, r²SCAN DFPT permittivity and Born charges with their ground state (16 atoms, 3×3×3 k-mesh): 2.1 min on 16 vCPUs (AMD EPYC).", "Our DFT code, r²SCAN DFPT Γ-point phonons with their ground state (16 atoms, 3×3×3 k-mesh): 19 min on 16 vCPUs (AMD EPYC).", "pydefect, finite-size charge corrections, 13 runs: 2 to 3 s each on 4 vCPUs (AMD EPYC), summing to 34 s.", "Its runs, timed or not, include those on the perfect crystal, and the semilocal search for the defect's structures."]}}